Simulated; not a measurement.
{"formula": "HgCdO2", "space_group": "C2/m", "property": "point defect", "of": {"defect": "interstitial Cd"}, "method": {"name": "r²SCAN supercell at one k-point, searched from several starting structures in PBEsol, relaxed in VASP, given its energies by single points in our DFT code, corrected for its size, and set against HSE06's band edges", "program": "VASP 6.6.1 for the supercells' structures, with our DFT code for their energies, our DFT code for the band edges and the permittivity, and pydefect 0.10.1 for the correction", "known_error": "This sort of defect wasn't checked systematically, but donors' levels deeper than 0.1 eV were 0.4 eV from measured ones on average, and anion vacancies' 0.6 eV; formation energies were 0.5 eV off for Schottky and Frenkel pairs, nearly all in halides, and a like calculation of neutral oxygen vacancies was 0.8 eV off. All those tests but the oxygen vacancies' had VASP's energies for the supercells, and not our DFT code's. The cells weren't relaxed again in our DFT code, which would usually change the energies only slightly. A capture's relaxation and emission peak are more sensitive to that."}, "notes": ["Charges from +2 to 0 were calculated, in a supercell of 64 atoms whose images lie 10.5 Å apart. There, at one mean-value k-point, away from Γ, VASP relaxed ten defect structures with PBEsol, and then, with r²SCAN, the best at each charge that the defect held. A relaxation stops, often at its first step in the second functional, once it is predicted to gain under 4 meV more in the first or 8 meV in the second, and that gain is counted. One that runs out of steps may have up to 50 meV left. The size correction (after Kumagai and Oba) uses a static permittivity of 7.7 to 10.9 by axis.", "Each charge's spin was chosen at a k-point that splits degenerate levels, and in PBEsol unless another came close there, so a higher one may be the true one. Only its likeliest places were calculated, so a lower one may have been missed. Only the nearest neighbours are listed, so longer bonds may be left out.", "The remaining notes are on the crystal's structure and ground state.", "The gap of an oxide of Zn, Cd, In or tetravalent Sn in r²SCAN is often half the real one."], "caution": "Some of these results are doubtful; see the notes after them.", "values": {"host_band_gap_eV": 1.93, "stable_charges": [2, 1, 0], "further_charges_may_be_stable": true, "transition_levels": [{"charges": "+2/+1", "above_valence_band_eV": 1.24, "below_conduction_band_eV": 0.69}, {"charges": "+1/0", "above_valence_band_eV": null, "below_conduction_band_eV": null}], "formation_energy_with_fermi_level_at_valence_band_top_eV": {"+2": 0.54, "+1": 1.78, "0": null}, "formation_energy_with_fermi_level_in_mid_gap_eV": 2.47, "growth_for_these_energies": {"chemical_potentials_from_elements_at_0_K_eV": {"Cd": -1.61}, "in_equilibrium_with": ["elemental Hg", "solid CdO from the Materials Project"]}, "unpaired_electrons": {"+2": 0, "+1": 1, "0": 0}, "capture_of_a_carrier": {"charge_before": 1, "captures": "hole", "zero_phonon_line_eV": 1.24, "relaxation_energy_eV": 0.29, "mean_phonon_energy_meV": 34, "huang_rhys_factor": null, "classical_barrier_to_nonradiative_capture_eV": null, "emission_peak_if_radiative_eV": 0.95, "emission_width_at_300_K_eV": 0.31}}, "structure": {"cell": {"a": 6.036, "b": 3.473, "c": 6.241, "beta": 99.71}, "sites": [["Hg", "2a", 0, 0, 0], ["Cd", "2d", 0, 0.5, 0.5], ["O", "4i", 0.1336, 0, 0.3123]], "relaxed_in": "r²SCAN", "starting_structure": "a calculated one from the Materials Project"}, "ground_state": {"method": "r²SCAN", "program": "our DFT code", "energy_above_hull_meV_per_atom": 0, "magnetic_order": "none"}, "notes_on_the_results": {"notes": ["The perfect crystal gains by a distortion that a defect or a carrier set off in the larger supercell, so it is probably unstable at 0 K, and these numbers are for the undistorted form.", "Aligned by the mean electrostatic potential, HSE06's valence-band top lies 0.70 eV below r²SCAN's, and its conduction-band bottom 0.30 eV above r²SCAN's, whose gap is 0.93 eV with the supercell's settings. These values leave out spin–orbit coupling, which widens the ground state's gap by 0.04 eV. Unless it is said below, a deep level stays put while those edges move, so its depth changes by that edge's shift.", "The formation energies and levels are from single points in our DFT code with r²SCAN, at the same k-point, on the structures that VASP relaxed: the perfect cell's and the defect's at charges of +2, +1 and 0. The elements' energies are our DFT code's too, as the chemical potentials are. The structures, the spins, the orbitals that decide which states count and the relaxation that follows a capture are VASP's. So are r²SCAN's own gap and band edges above.", "With r²SCAN, VASP also ran the states that are stable or nearly so in a larger supercell, of 128 atoms whose images lie 13.9 Å apart, but at a charge of 0, a distortion arises there by which the perfect crystal itself gains 0.09 eV. In that cell the formation energy differs from the first cell's by roughly +0.1 eV at a charge of +2 and −0.1 eV at a charge of 0. That includes the effect of the cell's size, and where a state distorts the crystal, it is counted from the perfect crystal with that distortion. All these states keep the first cell's energies, which are less sure than usual, and the undistorted crystal is probably unstable at 0 K.", "It isn't clear whether one of its orbitals shifts with a band edge from r²SCAN to HSE06, which leaves its donor level and its acceptor level unsettled.", "At a charge of +2, it has 4 O at 2.14 to 2.40 Å. At a charge of +1, with one unpaired electron and 57% of the atoms' spin on one Hg and four O, it has 4 O at 2.16 to 2.34 Å, and one Hg atom has moved 1.3 Å away from it. At a charge of 0, it has 4 O at 2.14 to 2.39 Å, and one Hg atom has moved 1.4 Å away from it.", "By these energies the crystal can't form from O₂ at 1000 K and 1 bar (−1.10 eV for O), so the growth that needs the least of that gas is taken, whether or not it is the best. From its element at 0 K, whatever else that would form, it costs 1.61 eV less.", "At a charge of +1 the defect can capture a hole from the valence-band top, which frees 1.24 eV. The atoms then move, by 17.7 amu^½ Å in mass-weighted distance, and give 0.29 eV to phonons, so the emission peaks at 0.95 eV. Of that relaxation, 0.05 eV is the correction for the cell's size, mostly for the ions' polarisation beyond it. The motion and its forces are only those within the cell. By the forces that set off that motion, the phonons' mean energy is 34 meV. That makes the band 0.23 eV wide at half its height in the cold, and 0.31 eV at 300 K. The classical barrier to capture and the Huang–Rhys factor are too sensitive to the small forces that were left on the initial structure to be given. Any error in HSE06's gap passes into these energies. Stiff modes rule the phonons' mean energy, and far softer ones the atoms' motion, so a Huang–Rhys factor made from that energy couldn't be trusted. In our tests in GaN, this method's emission peaks were 0.15 to 0.9 eV too low.", "No run was made at a negative charge, since the search stops where PBEsol shows no level of the defect's own for more electrons, so such a state isn't ruled out.", "These numbers aren't settled, and are only for information. With the Fermi level at the valence-band top, the formation energy came out at 3.14 eV at a charge of 0. Counted from the valence-band top, the runs put the level (+1/0) at 1.36 eV."]}, "run_times": {"this_property": ["Our DFT code, r²SCAN single point, 5 runs: from 7 s (4 atoms, 147 k-points) to 2.3 min (65 atoms, 1 k-point, spin-polarised, charged cell) on 4 vCPUs, summing to 5.3 min.", "Our DFT code, HSE06 single point (4 atoms, 256 k-points): 23 s on 16 vCPUs (AMD EPYC).", "Our DFT code, r²SCAN single point with band energies (4 atoms, 288 k-points, bands at 4 k-points): 6 s on 4 vCPUs (AMD EPYC).", "Our DFT code, r²SCAN DFPT Γ-point phonons, permittivity and Born charges with their ground state (4 atoms, 324 k-points, further k-points of its own for the field's response): 33 s on 16 vCPUs (Intel Xeon).", "pydefect, finite-size charge corrections, 13 runs: 2 to 4 s each on 4 vCPUs (AMD EPYC), summing to 35 s.", "Its runs, timed or not, include those on the perfect crystal, and any on an element, but not those behind its hull of competing phases."]}}